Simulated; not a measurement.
{"series": "Loss of a proton from Ca(II) with 1 × L, at a net charge of −1", "what_changes": "the ligand L", "about": "These values are gathered from the members' own records, and the series may have further members that aren't given here. A pair of members is compared in the methods that have both. The methods disagree on it if two put it in opposite orders, each by more than any stated margin, and it's otherwise too close to tell if one is within that margin. Signs are counted likewise. A percentage is null where the mean size is within the margin. Agreement between methods doesn't show that they're right.", "quantities": [{"quantity": "pKa, with 12 outer waters", "methods_and_checks": ["Single points in def2-TZVPD and SMD water, with any CCSD(T) in a local approximation (DLPNO) and near its basis limit, on B3LYP-D4's structures and vibrations of the lowest forms that a learned potential proposed, at 25 °C. Any CCSD(T) has ωB97M-V's outer waters. All methods share their arrangements, which scatter by about 6 kJ/mol a solute, so small differences between members may be chance. Against 183 pKa values of complexes and oxoacids that were measured, or follow from measured constants, ωB97M-V's values with 12 outer waters were 1.6 powers of ten off on average (26% of their mean size), with a mean error of −0.3. The other methods' average misses were: PBE0-D3(BJ) 2.2, r²SCAN-D4 2.6, CCSD(T) 2.1 (on 81). Between like-charged cases that differ only in the ion or the ligand, the 1548 changes were off by 55% of their measured mean size, and 90% of the 1221 of a power of ten or more had the right sign. Within one oxidation state, the 563 changes were off by 80% of their measured mean size, and 85% of the 362 of a power of ten or more had the right sign. The check of ωB97M-V, whose marks were 2 powers of ten, 50% and 85%, was missed. "], "members": [{"member": "1-hydroxyethane-1,1-diphosphonate", "note": "[Ca(C₂H₅O₇P₂)(H₂O)₆]⁻ ⇌ [Ca(C₂H₄O₇P₂)(H₂O)₅]²⁻ + H₂O + H⁺.", "ωB97M-V": 9.4, "PBE0-D3(BJ)": 8.2, "r²SCAN-D4": 8.5}, {"member": "citrate", "note": "[Ca(C₆H₅O₇)(H₂O)₅]⁻ ⇌ [Ca(C₆H₅O₇)(OH)(H₂O)₃]²⁻ + H₂O + H⁺.", "ωB97M-V": 14.6, "PBE0-D3(BJ)": 11.2, "r²SCAN-D4": 12.1}], "agreement": {"margin": 0.5, "all methods": {"on_each_member's_sign": {"agree": 2, "disagree": 0}, "on_each_pair's_order": {"agree": 1, "disagree": 0}}, "PBE0-D3(BJ) against ωB97M-V": {"on_each_member's_sign": {"agree": 2, "disagree": 0}, "on_each_pair's_order": {"agree": 1, "disagree": 0}, "mean_difference": -2.3, "mean_absolute_difference_as_percent_of_the_mean_size": 19.2, "mean_absolute_difference_in_changes_between_members_as_percent_of_their_mean_size": 42.3}, "r²SCAN-D4 against ωB97M-V": {"on_each_member's_sign": {"agree": 2, "disagree": 0}, "on_each_pair's_order": {"agree": 1, "disagree": 0}, "mean_difference": -1.7, "mean_absolute_difference_as_percent_of_the_mean_size": 14.2, "mean_absolute_difference_in_changes_between_members_as_percent_of_their_mean_size": 30.8}}}, {"quantity": "pKa, with no outer waters", "methods_and_checks": ["Single points in def2-TZVPD and SMD water, with any CCSD(T) in a local approximation (DLPNO) and near its basis limit, on B3LYP-D4's structures and vibrations of the lowest forms that a learned potential proposed, at 25 °C. Each species' form was chosen by ωB97M-V, allowing for outer waters, and so needn't be its lowest without them, or in another method. Against 184 pKa values of complexes and oxoacids that were measured, or follow from measured constants, ωB97M-V's values with no outer waters were 3.7 powers of ten off on average (61% of their mean size), with a mean error of −1.6. The other methods' average misses were: PBE0-D3(BJ) 3.7, r²SCAN-D4 3.6, LC-ωPBE-D3(BJ) 3.8, CCSD(T) 4.3 (on 98). Between like-charged cases that differ only in the ion or the ligand, the 1583 changes were off by 91% of their measured mean size, and 87% of the 1256 of a power of ten or more had the right sign. Within one oxidation state, the 564 changes were off by 118% of their measured mean size, and 85% of the 363 of a power of ten or more had the right sign. The check of ωB97M-V, whose marks were 2 powers of ten, 50% and 85%, was missed. "], "members": [{"member": "1-hydroxyethane-1,1-diphosphonate", "note": "[Ca(C₂H₅O₇P₂)(H₂O)₆]⁻ ⇌ [Ca(C₂H₄O₇P₂)(H₂O)₅]²⁻ + H₂O + H⁺.", "ωB97M-V": 9.2, "PBE0-D3(BJ)": 11.7, "r²SCAN-D4": 10.7, "LC-ωPBE-D3(BJ)": 11.2}, {"member": "citrate", "note": "[Ca(C₆H₅O₇)(H₂O)₅]⁻ ⇌ [Ca(C₆H₅O₇)(OH)(H₂O)₃]²⁻ + H₂O + H⁺.", "ωB97M-V": 15.9, "PBE0-D3(BJ)": 16.8, "r²SCAN-D4": 16.5, "LC-ωPBE-D3(BJ)": 17.1}], "agreement": {"margin": 0.5, "all methods": {"on_each_member's_sign": {"agree": 2, "disagree": 0}, "on_each_pair's_order": {"agree": 1, "disagree": 0}}, "PBE0-D3(BJ) against ωB97M-V": {"on_each_member's_sign": {"agree": 2, "disagree": 0}, "on_each_pair's_order": {"agree": 1, "disagree": 0}, "mean_difference": 1.7, "mean_absolute_difference_as_percent_of_the_mean_size": 13.5, "mean_absolute_difference_in_changes_between_members_as_percent_of_their_mean_size": 23.9}, "r²SCAN-D4 against ωB97M-V": {"on_each_member's_sign": {"agree": 2, "disagree": 0}, "on_each_pair's_order": {"agree": 1, "disagree": 0}, "mean_difference": 1.05, "mean_absolute_difference_as_percent_of_the_mean_size": 8.4, "mean_absolute_difference_in_changes_between_members_as_percent_of_their_mean_size": 13.4}, "LC-ωPBE-D3(BJ) against ωB97M-V": {"on_each_member's_sign": {"agree": 2, "disagree": 0}, "on_each_pair's_order": {"agree": 1, "disagree": 0}, "mean_difference": 1.6, "mean_absolute_difference_as_percent_of_the_mean_size": 12.7, "mean_absolute_difference_in_changes_between_members_as_percent_of_their_mean_size": 11.9}}}]}